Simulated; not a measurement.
{"formula": "MgSiP2", "space_group": "Pna2_1", "property": "surface energy and band edges", "of": {"face": "(1 0 0)", "termination": "P, with Mg at 0.10 Å beneath it as cut"}, "method": {"name": "r²SCAN on a slab, with HSE06 for the band edges that are marked so", "program": "dft", "known_error": "In our tests on ten faces, ionisation energies were on average 0.4 eV off in HSE06 and 0.8 in r²SCAN, and up to 1.1 and 1.7 too low (MgO), and seven faces' affinities 0.3 and 0.4 eV off on average, and up to 0.9 and 1.2; the surface energy is untested."}, "notes": ["The band edges are the crystal's own, and leave out the face's states in the gap.", "The cut breaks 3.9 Mg–P (2.53 Å) and 3.9 Si–P (2.26 Å) bonds per nm², for the two new faces together.", "The slab is bare and stoichiometric. A learned potential (PET-OMat) chose its cut and starting positions, from which r²SCAN relaxed it, with its middle held. A reconstruction may have been missed.", "The remaining notes are on the crystal's structure and ground state.", "The gap in r²SCAN is typically 20 to 30% too narrow, by our tests."], "structure": {"cell": {"a": 6.574, "b": 8.04, "c": 6.349}, "sites": [["Mg", "4a", 0.0881, 0.1205, 0], ["Si", "4a", 0.0694, 0.626, 0.0038], ["P", "4a", 0.0524, 0.6072, 0.3593], ["P", "4a", 0.1029, 0.1458, 0.3997]], "relaxed_in": "r²SCAN", "starting_structure": "a calculated one from the Alexandria database", "slab": {"atoms": 48, "thickness_A": 19.7, "surface_cell": {"a": 6.35, "b": 8.04, "gamma": 90.0}}}, "values": {"surface_energy_J_per_m2": 0.79, "ionisation_energy_eV": 5.73, "electron_affinity_eV": 3.61, "ionisation_energy_hse06_eV": 5.99, "electron_affinity_hse06_eV": 3.45, "gap_at_face_eV": 1.7, "empty_surface_states_below_conduction_bottom_eV": 0.43, "tensile_surface_stress_averaged_over_directions_N_per_m": 0.4, "outer_atoms_move_out_from_slab_middle_A": {"P": 0.24}}, "ground_state": {"method": "r²SCAN", "program": "dft", "energy_above_hull_meV_per_atom": 0, "magnetic_order": "none"}, "run_times": {"this_property": ["The learned potential PET-OMat, first guess at the structure, which DFT may not use (16 atoms): 13 s on 4 vCPUs (AMD EPYC).", "The learned potential PET-OMat, screening and relaxations of candidate slabs, 3 runs (at most 128 atoms): from 1.7 min (1 face) to 11 min (14 faces) on 16 vCPUs (AMD EPYC), summing to 15 min.", "r²SCAN relaxation in a fixed cell, 8 runs (cell with vacuum): from 16 s (32 atoms, 9 k-points, 6 steps) to 42 s (64 atoms, 12 k-points, 6 steps) on 16 vCPUs (AMD EPYC), summing to 3.1 min.", "r²SCAN single point, 15 runs: from 12 s (48 atoms, 6 k-points, cell with vacuum) to 5.5 min (128 atoms, 27 k-points, cell with vacuum) on 16 vCPUs (AMD EPYC), summing to 13 min.", "r²SCAN single point, 8 runs: from 10 s (32 atoms, 4 k-points, cell with vacuum) to 23 s (32 atoms, 20 k-points) on 4 vCPUs (AMD EPYC), summing to 1.9 min.", "r²SCAN single point with band energies, 4 runs (cell with vacuum): from 44 s (48 atoms, 16 k-points, bands at 16 k-points) to 62 s (64 atoms, 15 k-points, bands at 14 k-points) on 16 vCPUs, summing to 3.3 min.", "r²SCAN single point with band energies, 2 runs (16 atoms, bands at 1 k-point): 12 s (36 k-points) and 12 s (24 k-points) on 4 vCPUs (AMD EPYC).", "HSE06 single point with band energies (16 atoms, 36 k-points, bands at 6 k-points): 26 s on 16 vCPUs (AMD EPYC).", "HSE06 single point, 4 runs (cell with vacuum): from 19 s (32 atoms, 4 k-points) to 92 s (48 atoms, 6 k-points) on 16 vCPUs (AMD EPYC), summing to 2.7 min.", "Together these used 10 vCPU-hours.", "These runs were for 6 cuts of its faces together."]}}